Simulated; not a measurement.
{"material": "YS on Si(001)", "family": "metallic compounds on silicon and germanium", "design": {"semiconductor": "Si", "face": "(001)", "contact": "YS"}, "name": "YS on Si(001)", "semiconductor": "Si", "semiconductor_face": "(001)", "contact": "YS", "contact_structure": "relaxed from COD 1539528", "contact_space_group": "Fm-3m", "spin": "none, so any magnetic order is left out", "terminating_element": null, "segregated_element": null, "method": "Periodic cells of alternating semiconductor and contact, each with two interfaces and its own orientation of the contact, which takes the strain. The learned potential PET-MAD chose each cell's endings and arrangement. Our DFT code then relaxed all but the semiconductor's middle in r²SCAN (PAW, 480 eV). A barrier joins r²SCAN's Fermi level to the bulk's HSE06 band edges through the electrostatic potential in that middle, with spin–orbit coupling in the valence edge. It and the interface energy are means of the cell's two interfaces. The interface energy is against the bulk semiconductor and the strained contact, whose strain energy is the learned potential's, at the chemical potentials given, and against the pure element for any added atoms. A relaxation has settled once its forces are under 0.12 eV/Å and the next step promises under 0.03 eV, or once they are under 0.35 eV/Å and two steps have gained under 0.03 eV.", "check_against_measurements": {"summary": "This method failed its comparison with measurements on such contacts. Against published barriers of 12 compound contacts on Si and Ge, half of them sputtered nitrides and most with one reading, it was 0.30 eV off (root mean square). The difference between two contacts was 0.36 eV off, which is worse than the 0.26 eV of predicting none, and had the right sign in only 7 of 18 pairs that differ by 0.2 eV or more. Three of the nitrides, including the worst miss, had an amorphous layer at the interface, which the calculation lacks, but it fails without them too. SiGe and interface energies are unchecked. So these values are this method's, and aren't known to be a real contact's.", "properties": {}}, "notes": ["every interface is clean and at 0 K; the search lets the outer 3 to 4 Å of each crystal mix, which for a reactive metal can take up most or all of the contact, as that may be only 11 Å thick", "the search is short and can miss the lowest arrangement, and the barriers have no image lowering or band bending", "the k-mesh is shifted to leave out the zone's centre, so states at a band's very edge aren't sampled; a negative barrier means that the Fermi level lies in the band, and its size is rough", "VASP supplied the band edges' small steps from the k-mesh to the true extrema, and the spin–orbit shift"], "caution": "Some of these results are doubtful; see the notes after them.", "electron_barrier_eV": 0.75, "hole_barrier_eV": 0.36, "hse06_band_gap_eV": 1.12, "interface_energy_J_per_m2": 0.69, "values_are": "means over the cells", "cells_without_a_result": 0, "barrier_standard_error_eV": 0.19, "barrier_standard_error_is": "from the difference between a cell's two interfaces", "chemical_potentials_against_the_elements_eV": {"Si": 0.0, "Y": -2.28, "S": -2.28}, "cells": [{"contact_face": "(100)", "contact_strains_percent": [-1.6, -1.6], "area_angstrom2": 59.2, "formula": "S20Si68Y19", "electron_barrier_eV": 0.87, "hole_barrier_eV": 0.25, "interface_energy_J_per_m2": 0.68, "rough_electron_barriers_at_the_semiconductors_upper_and_lower_faces_from_the_field_in_its_middle_eV": [0.49, 1.25], "k_mesh": [4, 4, 1], "largest_force_eV_per_angstrom": 0.114, "relaxation_settled": true, "thickest_mixed_layer_angstrom": 0.0, "contact_atoms": 39, "contact_atoms_over_3.6_angstrom_from_the_semiconductors": 32, "structure_from_the_learned_potential": {"lattice_angstrom": [[7.693, 0.0, 0.0], [0.0, 7.693, 0.0], [3.854, 0.153, 38.968]], "species": ["Y", "Y", "S", "S", "S", "S", "Y", "Y", "S", "S", "S", "S", "Y", "Y", "Y", "Y", "Si", "Si", "Si", "Si", "Si", "Si", "Si", "Si", "Si", "Si", "Si", "Si", "Si", "Si", "Si", "Si", "Si", "Si", "Si", "Si", "Si", "Si", "Si", "Si", "Si", "Si", "Si", "Si", "Si", "Si", "Si", "Si", "Si", "Si", "Si", "Si", "Si", "Si", "Si", "Si", "Si", "Si", "Si", "Si", "Si", "Si", "Si", "Si", "Si", "Si", "Si", "Si", "Si", "Si", "Si", "Si", "Si", "Si", "Si", "Si", "Si", "Si", "Si", "Si", "Si", "Si", "Si", "Si", "Y", "Y", "Y", "S", "S", "S", "S", "Y", "Y", "S", "S", "Y", "Y", "S", "S", "Y", "Y", "Y", "Y", "S", "S", "S", "S"], "cartesian_positions_angstrom": [[1.922, 1.943, -17.424], [1.922, 5.791, -17.407], [-0.005, 3.867, -17.256], [-0.005, 0.023, -17.259], [3.847, 3.867, -17.258], [3.847, 0.023, -17.237], [5.768, 5.791, -17.34], [5.767, 1.943, -17.357], [1.919, 1.945, -14.658], [1.918, 5.791, -14.644], [5.765, 5.791, -14.478], [5.765, 1.945, -14.49], [0.008, 3.868, -14.392], [0.008, 0.021, -14.394], [3.83, 0.021, -14.383], [3.83, 3.868, -14.389], [3.164, 7.701, -11.52], [0.692, 3.853, -11.527], [0.691, 7.7, -11.527], [3.164, 3.853, -11.525], [3.708, 1.934, -10.235], [0.148, 1.931, -10.238], [0.148, 5.777, -10.239], [3.708, 5.777, -10.237], [5.774, 1.925, -9.015], [5.774, 5.777, -9.017], [1.926, 1.93, -8.714], [1.926, 5.777, -8.715], [5.773, 3.851, -7.592], [5.774, 0.004, -7.586], [1.925, 3.853, -7.397], [1.925, 7.699, -7.396], [3.887, 3.847, -6.127], [3.886, 0.001, -6.126], [-0.037, 3.847, -6.126], [-0.035, 0.001, -6.125], [3.846, 5.77, -4.76], [3.846, 1.923, -4.76], [0.0, 5.77, -4.76], [0.0, 1.923, -4.76], [5.77, 1.923, -3.4], [5.77, 5.77, -3.4], [1.923, 1.923, -3.4], [1.923, 5.77, -3.4], [5.77, 3.846, -2.04], [5.77, 7.693, -2.04], [1.923, 3.846, -2.04], [1.923, 7.693, -2.04], [0.0, 0.0, -0.68], [0.0, 3.846, -0.68], [3.846, 0.0, -0.68], [3.846, 3.846, -0.68], [0.0, 1.923, 0.68], [0.0, 5.77, 0.68], [3.846, 1.923, 0.68], [3.846, 5.77, 0.68], [1.923, 5.77, 2.04], [1.923, 1.923, 2.04], [5.77, 5.77, 2.04], [5.77, 1.923, 2.04], [1.923, 7.693, 3.4], [1.923, 3.846, 3.4], [5.77, 7.693, 3.4], [5.77, 3.846, 3.4], [3.846, 3.846, 4.76], [3.846, 0.0, 4.76], [0.0, 3.846, 4.76], [0.0, 0.0, 4.76], [3.846, 5.773, 6.06], [3.843, 1.919, 6.189], [7.692, 5.772, 6.063], [7.69, 1.917, 6.2], [1.92, 5.762, 7.383], [5.77, 5.761, 7.384], [5.76, 1.934, 7.615], [1.926, 1.934, 7.615], [5.68, 7.594, 8.874], [2.001, 7.593, 8.874], [1.944, 3.961, 8.878], [5.742, 3.96, 8.88], [7.686, 6.752, 9.692], [7.69, 4.438, 10.172], [3.841, 4.499, 10.192], [3.841, 6.985, 10.257], [3.848, 4.051, 13.073], [3.848, 0.164, 13.084], [0.004, 4.052, 13.098], [5.752, 2.127, 13.303], [1.946, 2.124, 13.318], [5.772, 5.945, 13.402], [1.928, 5.945, 13.421], [5.787, 2.087, 16.073], [1.921, 2.088, 16.096], [3.852, 0.179, 16.021], [0.008, 4.018, 16.026], [1.923, 5.953, 16.146], [5.786, 5.954, 16.123], [3.852, 4.017, 16.07], [0.01, 0.178, 16.11], [3.856, 4.023, 18.907], [3.856, 0.173, 18.889], [0.006, 4.022, 18.892], [0.006, 0.174, 18.932], [1.931, 5.944, 18.894], [1.932, 2.1, 18.861], [5.776, 5.944, 18.848], [5.775, 2.1, 18.816]]}, "structure_relaxed_in_r2scan": {"lattice_angstrom": [[7.693, 0.0, 0.0], [0.0, 7.693, 0.0], [3.855, 0.154, 38.958]], "species": ["Y", "Y", "S", "S", "S", "S", "Y", "Y", "S", "S", "S", "S", "Y", "Y", "Y", "Y", "Si", "Si", "Si", "Si", "Si", "Si", "Si", "Si", "Si", "Si", "Si", "Si", "Si", "Si", "Si", "Si", "Si", "Si", "Si", "Si", "Si", "Si", "Si", "Si", "Si", "Si", "Si", "Si", "Si", "Si", "Si", "Si", "Si", "Si", "Si", "Si", "Si", "Si", "Si", "Si", "Si", "Si", "Si", "Si", "Si", "Si", "Si", "Si", "Si", "Si", "Si", "Si", "Si", "Si", "Si", "Si", "Si", "Si", "Si", "Si", "Si", "Si", "Si", "Si", "Si", "Si", "Si", "Si", "Y", "Y", "Y", "S", "S", "S", "S", "Y", "Y", "S", "S", "Y", "Y", "S", "S", "Y", "Y", "Y", "Y", "S", "S", "S", "S"], "cartesian_positions_angstrom": [[1.922, 1.943, -17.422], [1.922, 5.788, -17.412], [-0.0, 3.866, -17.207], [-0.002, 0.02, -17.212], [3.845, 3.866, -17.208], [3.844, 0.019, -17.193], [5.768, 5.788, -17.379], [5.767, 1.943, -17.39], [1.919, 1.944, -14.672], [1.919, 5.79, -14.663], [5.767, 5.79, -14.529], [5.767, 1.945, -14.537], [0.015, 3.868, -14.306], [0.015, 0.021, -14.295], [3.825, 0.022, -14.307], [3.824, 3.868, -14.295], [3.152, 7.696, -11.498], [0.703, 3.848, -11.503], [0.699, 7.696, -11.499], [3.155, 3.848, -11.495], [3.719, 1.925, -10.237], [0.134, 1.927, -10.239], [0.135, 5.772, -10.24], [3.72, 5.773, -10.238], [5.774, 1.924, -9.013], [5.774, 5.773, -9.014], [1.925, 1.926, -8.72], [1.926, 5.773, -8.721], [5.772, 3.848, -7.595], [5.772, 0.002, -7.592], [1.926, 3.849, -7.404], [1.925, 7.695, -7.404], [3.89, 3.847, -6.129], [3.889, 0.0, -6.129], [-0.039, 3.847, -6.129], [-0.038, 0.0, -6.128], [3.846, 5.77, -4.76], [3.846, 1.923, -4.76], [0.0, 5.77, -4.76], [0.0, 1.923, -4.76], [5.77, 1.923, -3.4], [5.77, 5.77, -3.4], [1.923, 1.923, -3.4], [1.923, 5.77, -3.4], [5.77, 3.846, -2.04], [5.77, 7.693, -2.04], [1.923, 3.846, -2.04], [1.923, 7.693, -2.04], [0.0, 0.0, -0.68], [0.0, 3.846, -0.68], [3.846, 0.0, -0.68], [3.846, 3.846, -0.68], [0.0, 1.923, 0.68], [0.0, 5.77, 0.68], [3.846, 1.923, 0.68], [3.846, 5.77, 0.68], [1.923, 5.77, 2.04], [1.923, 1.923, 2.04], [5.77, 5.77, 2.04], [5.77, 1.923, 2.04], [1.923, 7.693, 3.4], [1.923, 3.846, 3.4], [5.77, 7.693, 3.4], [5.77, 3.846, 3.4], [3.846, 3.846, 4.76], [3.846, 0.0, 4.76], [0.0, 3.846, 4.76], [0.0, 0.0, 4.76], [3.846, 5.786, 6.075], [3.846, 1.92, 6.192], [7.692, 5.77, 6.059], [7.692, 1.913, 6.194], [1.91, 5.735, 7.39], [5.782, 5.734, 7.391], [5.768, 1.922, 7.611], [1.923, 1.922, 7.61], [5.676, 7.593, 8.891], [2.011, 7.593, 8.89], [1.94, 3.937, 8.885], [5.749, 3.936, 8.887], [7.689, 6.717, 9.65], [7.692, 4.406, 10.181], [3.843, 4.455, 10.184], [3.843, 6.924, 10.253], [3.853, 4.053, 13.014], [3.852, 0.168, 13.034], [0.006, 4.042, 13.079], [5.744, 2.132, 13.332], [1.962, 2.134, 13.346], [5.764, 5.934, 13.411], [1.942, 5.933, 13.422], [5.791, 2.081, 16.084], [1.919, 2.081, 16.095], [3.854, 0.172, 15.991], [0.008, 4.018, 16.009], [1.917, 5.957, 16.127], [5.793, 5.957, 16.117], [3.854, 4.017, 16.095], [0.009, 0.176, 16.161], [3.859, 4.02, 18.948], [3.859, 0.171, 18.897], [0.002, 4.019, 18.902], [0.004, 0.173, 18.957], [1.932, 5.941, 18.856], [1.933, 2.098, 18.834], [5.776, 5.942, 18.83], [5.775, 2.097, 18.806]]}}, {"contact_face": "(100)", "contact_strains_percent": [-1.6, -1.6], "area_angstrom2": 74.0, "formula": "S25Si80Y25", "electron_barrier_eV": 0.64, "hole_barrier_eV": 0.48, "interface_energy_J_per_m2": 0.69, "k_mesh": [4, 4, 1], "largest_force_eV_per_angstrom": 0.087, "relaxation_settled": true, "thickest_mixed_layer_angstrom": 0.0, "contact_atoms": 50, "contact_atoms_over_3.6_angstrom_from_the_semiconductors": 34, "structure_from_the_learned_potential": {"lattice_angstrom": [[3.846, 7.693, 0.0], [-7.693, 3.846, 0.0], [-1.47, 1.975, 37.401]], "species": ["S", "S", "Y", "Y", "S", "Y", "Y", "S", "Y", "S", "S", "S", "S", "S", "S", "Y", "Y", "Y", "Y", "Y", "Si", "Si", "Si", "Si", "Si", "Si", "Si", "Si", "Si", "Si", "Si", "Si", "Si", "Si", "Si", "Si", "Si", "Si", "Si", "Si", "Si", "Si", "Si", "Si", "Si", "Si", "Si", "Si", "Si", "Si", "Si", "Si", "Si", "Si", "Si", "Si", "Si", "Si", "Si", "Si", "Si", "Si", "Si", "Si", "Si", "Si", "Si", "Si", "Si", "Si", "Si", "Si", "Si", "Si", "Si", "Si", "Si", "Si", "Si", "Si", "Si", "Si", "Si", "Si", "Si", "Si", "Si", "Si", "Si", "Si", "Si", "Si", "Si", "Si", "Si", "Si", "Si", "Si", "Si", "Si", "Y", "Y", "Y", "Y", "Y", "S", "S", "S", "S", "S", "S", "Y", "S", "Y", "S", "Y", "Y", "Y", "S", "S", "Y", "Y", "Y", "Y", "Y", "S", "S", "S", "S", "S"], "cartesian_positions_angstrom": [[-1.591, 6.899, -15.896], [-4.66, 4.575, -15.866], [-4.281, 7.26, -16.017], [-1.195, 9.577, -15.985], [-3.9, 9.962, -15.892], [0.353, 1.12, -15.975], [1.092, 6.53, -15.954], [-2.34, 1.528, -15.797], [-1.98, 4.223, -15.922], [0.709, 3.826, -15.79], [-4.303, 7.187, -13.296], [-1.198, 9.554, -13.253], [0.468, 1.047, -13.184], [1.109, 6.624, -13.156], [-1.993, 4.319, -13.126], [-3.881, 9.884, -13.087], [0.676, 3.885, -12.693], [-2.246, 1.609, -12.442], [-4.563, 4.53, -12.272], [-1.539, 7.021, -11.882], [-0.064, 9.646, -10.305], [-3.813, 8.906, -10.239], [-0.077, 2.701, -10.148], [-0.023, 5.168, -10.063], [-3.803, 6.39, -10.074], [-5.818, 5.876, -8.889], [-1.938, 9.555, -8.911], [1.97, 5.65, -8.89], [-1.994, 1.991, -8.901], [-1.927, 5.79, -8.746], [1.979, 7.682, -7.602], [-5.812, 3.854, -7.595], [-2.005, 3.837, -7.445], [-1.838, 7.724, -7.424], [1.928, 3.849, -7.398], [0.09, 7.694, -6.129], [-3.927, 3.849, -6.13], [-3.805, 7.689, -6.1], [-7.689, 3.85, -6.163], [-0.038, 3.847, -6.108], [0.0, 9.616, -4.76], [-3.846, 5.77, -4.76], [-3.846, 9.616, -4.76], [0.0, 1.923, -4.76], [0.0, 5.77, -4.76], [1.923, 5.77, -3.4], [-1.923, 1.923, -3.4], [-1.923, 5.77, -3.4], [-1.923, 9.616, -3.4], [-5.77, 5.77, -3.4], [1.923, 7.693, -2.04], [-1.923, 3.846, -2.04], [-1.923, 7.693, -2.04], [-5.77, 3.846, -2.04], [-5.77, 7.693, -2.04], [-3.846, 7.693, -0.68], [-7.693, 3.846, -0.68], [0.0, 3.846, -0.68], [0.0, 7.693, -0.68], [-3.846, 3.846, -0.68], [-3.846, 9.616, 0.68], [0.0, 1.923, 0.68], [0.0, 5.77, 0.68], [0.0, 9.616, 0.68], [-3.846, 5.77, 0.68], [-1.923, 5.77, 2.04], [-1.923, 9.616, 2.04], [-5.77, 5.77, 2.04], [1.923, 5.77, 2.04], [-1.923, 1.923, 2.04], [-1.923, 7.693, 3.4], [-5.77, 3.846, 3.4], [-5.77, 7.693, 3.4], [1.923, 7.693, 3.4], [-1.923, 3.846, 3.4], [0.0, 3.846, 4.76], [0.0, 7.693, 4.76], [-3.846, 3.846, 4.76], [-3.846, 7.693, 4.76], [-3.846, 11.539, 4.76], [0.039, 5.769, 6.107], [-0.003, 9.613, 6.163], [-3.89, 5.773, 6.099], [-3.763, 9.614, 6.132], [-0.092, 1.922, 6.129], [-1.929, 5.77, 7.392], [-5.858, 5.74, 7.425], [2.006, 5.777, 7.445], [-1.877, 9.612, 7.598], [-1.979, 1.935, 7.602], [-5.761, 7.672, 8.749], [-1.97, 3.971, 8.882], [-5.755, 3.913, 8.918], [-1.876, 7.586, 8.884], [1.998, 7.625, 8.9], [-3.884, 7.081, 10.083], [0.019, 4.449, 10.057], [0.075, 6.911, 10.145], [-3.873, 4.563, 10.245], [-7.632, 3.804, 10.313], [-6.168, 6.431, 11.876], [-3.153, 8.926, 12.311], [2.226, 8.001, 12.44], [-0.701, 5.722, 12.687], [-3.832, 3.572, 13.086], [1.963, 5.292, 13.13], [-1.127, 2.983, 13.156], [-0.486, 8.558, 13.189], [-6.511, 3.903, 13.257], [-3.414, 6.264, 13.308], [-0.732, 5.781, 15.793], [1.957, 5.383, 15.928], [2.319, 8.08, 15.799], [-1.112, 3.076, 15.955], [-3.814, 3.492, 15.894], [-0.374, 8.485, 15.979], [-6.517, 3.875, 15.99], [-3.433, 6.192, 16.027], [-3.056, 8.879, 15.862], [-6.123, 6.555, 15.896], [2.33, 8.103, 18.673], [-3.818, 3.476, 18.724], [-6.131, 6.561, 18.714], [-0.744, 5.79, 18.7], [-3.049, 8.864, 18.684], [-1.129, 3.102, 18.695], [-3.436, 6.172, 18.753], [1.946, 5.409, 18.658], [-0.361, 8.48, 18.713], [-6.515, 3.867, 18.704]]}, "structure_relaxed_in_r2scan": {"lattice_angstrom": [[3.846, 7.693, 0.0], [-7.693, 3.846, 0.0], [-1.472, 1.975, 37.424]], "species": ["S", "S", "Y", "Y", "S", "Y", "Y", "S", "Y", "S", "S", "S", "S", "S", "S", "Y", "Y", "Y", "Y", "Y", "Si", "Si", "Si", "Si", "Si", "Si", "Si", "Si", "Si", "Si", "Si", "Si", "Si", "Si", "Si", "Si", "Si", "Si", "Si", "Si", "Si", "Si", "Si", "Si", "Si", "Si", "Si", "Si", "Si", "Si", "Si", "Si", "Si", "Si", "Si", "Si", "Si", "Si", "Si", "Si", "Si", "Si", "Si", "Si", "Si", "Si", "Si", "Si", "Si", "Si", "Si", "Si", "Si", "Si", "Si", "Si", "Si", "Si", "Si", "Si", "Si", "Si", "Si", "Si", "Si", "Si", "Si", "Si", "Si", "Si", "Si", "Si", "Si", "Si", "Si", "Si", "Si", "Si", "Si", "Si", "Y", "Y", "Y", "Y", "Y", "S", "S", "S", "S", "S", "S", "Y", "S", "Y", "S", "Y", "Y", "Y", "S", "S", "Y", "Y", "Y", "Y", "Y", "S", "S", "S", "S", "S"], "cartesian_positions_angstrom": [[-1.593, 6.895, -15.93], [-4.667, 4.57, -15.885], [-4.29, 7.258, -15.964], [-1.2, 9.574, -15.949], [-3.904, 9.964, -15.891], [0.352, 1.114, -15.913], [1.091, 6.535, -15.904], [-2.341, 1.522, -15.863], [-1.979, 4.222, -15.9], [0.712, 3.826, -15.823], [-4.323, 7.203, -13.268], [-1.182, 9.551, -13.249], [0.44, 1.052, -13.164], [1.125, 6.627, -13.151], [-1.999, 4.316, -13.14], [-3.866, 9.884, -13.061], [0.656, 3.897, -12.665], [-2.268, 1.619, -12.396], [-4.568, 4.547, -12.286], [-1.537, 7.047, -11.818], [-0.067, 9.657, -10.258], [-3.794, 8.893, -10.24], [-0.096, 2.72, -10.134], [-0.036, 5.158, -10.044], [-3.801, 6.364, -10.058], [-5.827, 5.881, -8.891], [-1.947, 9.548, -8.875], [1.967, 5.64, -8.895], [-1.998, 1.984, -8.881], [-1.934, 5.783, -8.731], [1.977, 7.673, -7.6], [-5.82, 3.858, -7.587], [-2.006, 3.834, -7.427], [-1.829, 7.71, -7.412], [1.929, 3.848, -7.398], [0.094, 7.692, -6.124], [-3.93, 3.851, -6.125], [-3.804, 7.687, -6.102], [-7.696, 3.849, -6.16], [-0.035, 3.847, -6.109], [0.0, 9.616, -4.76], [-3.846, 5.77, -4.76], [-3.846, 9.616, -4.76], [0.0, 1.923, -4.76], [0.0, 5.77, -4.76], [1.923, 5.77, -3.4], [-1.923, 1.923, -3.4], [-1.923, 5.77, -3.4], [-1.923, 9.616, -3.4], [-5.77, 5.77, -3.4], [1.923, 7.693, -2.04], [-1.923, 3.846, -2.04], [-1.923, 7.693, -2.04], [-5.77, 3.846, -2.04], [-5.77, 7.693, -2.04], [-3.846, 7.693, -0.68], [-7.693, 3.846, -0.68], [0.0, 3.846, -0.68], [0.0, 7.693, -0.68], [-3.846, 3.846, -0.68], [-3.846, 9.616, 0.68], [0.0, 1.923, 0.68], [0.0, 5.77, 0.68], [0.0, 9.616, 0.68], [-3.846, 5.77, 0.68], [-1.923, 5.77, 2.04], [-1.923, 9.616, 2.04], [-5.77, 5.77, 2.04], [1.923, 5.77, 2.04], [-1.923, 1.923, 2.04], [-1.923, 7.693, 3.4], [-5.77, 3.846, 3.4], [-5.77, 7.693, 3.4], [1.923, 7.693, 3.4], [-1.923, 3.846, 3.4], [0.0, 3.846, 4.76], [0.0, 7.693, 4.76], [-3.846, 3.846, 4.76], [-3.846, 7.693, 4.76], [-3.846, 11.539, 4.76], [0.034, 5.768, 6.109], [0.003, 9.614, 6.16], [-3.89, 5.775, 6.102], [-3.764, 9.612, 6.125], [-0.095, 1.924, 6.124], [-1.931, 5.769, 7.397], [-5.865, 5.752, 7.413], [2.005, 5.781, 7.427], [-1.873, 9.604, 7.588], [-1.978, 1.944, 7.6], [-5.759, 7.679, 8.732], [-1.97, 3.976, 8.892], [-5.747, 3.914, 8.877], [-1.868, 7.581, 8.892], [1.997, 7.631, 8.88], [-3.893, 7.1, 10.064], [0.033, 4.457, 10.041], [0.095, 6.895, 10.132], [-3.9, 4.569, 10.242], [-7.628, 3.802, 10.258], [-6.169, 6.411, 11.815], [-3.143, 8.912, 12.302], [2.249, 7.993, 12.384], [-0.676, 5.714, 12.655], [-3.844, 3.574, 13.062], [1.978, 5.298, 13.139], [-1.141, 2.983, 13.147], [-0.458, 8.558, 13.161], [-6.528, 3.907, 13.249], [-3.391, 6.254, 13.271], [-0.731, 5.783, 15.825], [1.96, 5.388, 15.898], [2.323, 8.087, 15.866], [-1.11, 3.074, 15.9], [-3.807, 3.49, 15.892], [-0.37, 8.494, 15.912], [-6.51, 3.881, 15.948], [-3.422, 6.198, 15.965], [-3.045, 8.886, 15.882], [-6.119, 6.562, 15.93], [2.331, 8.084, 18.728], [-3.822, 3.5, 18.698], [-6.12, 6.56, 18.726], [-0.747, 5.792, 18.713], [-3.064, 8.869, 18.698], [-1.125, 3.096, 18.707], [-3.432, 6.182, 18.747], [1.94, 5.402, 18.676], [-0.366, 8.488, 18.714], [-6.516, 3.868, 18.712]]}}], "notes_on_the_results": {"notes": ["the chemical potentials given are in the middle of the range that the two crystals allow; the search could add or remove atoms at those, as if from a reservoir, and the interface energy includes what that gained; had the two crystals been their only source, with pure elements left over, the same cells would give about 0.8 J/m², or less if those elements reacted in turn", "at hole barriers under 0.25 eV the Fermi level is inside r²SCAN's own valence band, whose holes may hold the barrier up"]}, "run_times": ["structure search with the learned potential PET-MAD, 2 runs (107 to 130 atoms): 761 to 918 s each on 16 vCPUs (AMD EPYC).", "r²SCAN relaxation in our DFT code, 2 runs (107 to 130 atoms): 44 to 53 s each on 16 vCPUs (AMD EPYC).", "r²SCAN single point in our DFT code (107 atoms): 184 s on 16 vCPUs (AMD EPYC).", "r²SCAN single point in our DFT code (130 atoms): 97 s on 16 vCPUs (AMD EPYC)."]}